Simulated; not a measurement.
{"conductor": "Al3Sc (L12)", "space_group": "Pm-3m (221)", "shape": "a free-standing wire along [111]", "atoms_in_the_bare_cut's_repeat": "Al15Sc5", "nominal_diameter_nm_at_r²SCAN's_lattice": 0.78, "series": ["The wires of Al3Sc (L12) along [111]", "Conductors' bare wires of about 0.8 nm in diameter"], "about": "The ballistic conductance counts the channels that are open along the current, with the atoms at rest. It's the most that this perfect periodic structure could pass, with ideal contacts, and isn't a resistivity: a real line conducts far less once it's longer than a mean free path, and roughness can scatter its surface's states most.", "method": "Plane-wave PAW DFT in VASP, in r²SCAN, PBEsol and RPBE, at 450 eV, with the datasets Al and Sc_sv, about 11 Å of vacuum and no dipole correction. The structure is r²SCAN's, and in PBEsol and RPBE it's scaled evenly to that method's own bulk volume, without being relaxed again. The self-consistent run, which gives the work function, has a Gaussian smearing of 0.06 eV, and k-points that span 60 Å or more. In its fixed potential we took the bands and their slopes at 27 k-points in r²SCAN, on a mesh that is 3 times as fine near the Fermi level. Our own script then continued each level linearly across its cell of that mesh, found the chemical potential at 300 K, and averaged the number of open channels over the electrons' energies. The bulk's values are calculated likewise, along the same direction. The nominal diameter and cross-section are those of a cylinder that holds the conductor's atoms at the bulk's mean volume for an atom. The excess energy is at 0 K, over as much of the bulk crystal as its atoms make. 1 fΩ m² is 10⁻¹⁵ Ω m², and one quantum is 77.5 µS.", "structure_found_by": "Of the round cuts of about this diameter through the crystal, we took the one that breaks the fewest bonds for its girth and keeps near the formula, by a count of bonds and not by DFT. It keeps r²SCAN's bulk lattice along its axis, in the shortest repeat. PBEsol relaxed all its atoms, both as cut and from a shaken start with no symmetry. The shaken one ended no lower, to within 7 meV, so r²SCAN then relaxed the other. Longer repeats and other packings weren't searched, so it needn't be the lowest form, and a real wire might reconstruct or break up. r²SCAN's relaxation has 0.1 eV of smearing, and k-points that span 40 Å or more. With those it also tried a start with parallel moments and one with mixed signs. No moment of 0.1 μB stayed that lowers the cell by 3 meV. r²SCAN's final run at that structure had no spin and a conductance along [111] of 0.252 per fΩ m². Another start ended 3 meV lower, with a largest moment of 0.03 μB and a conductance along [111] of 0.244 per fΩ m². On k-points that span 150 Å, a new start gained 2.2 meV at best. We then relaxed it once more, from that other start, with those k-points and the final run's smearing, and with each stage taking the last one's density. It then lay 3 meV below the first of those two states. The results are all at this last structure, where the other methods have no spin, unless a start from r²SCAN's moments, scaled up, ended over 3 meV lower, and a gain of under 30 meV held on denser k-points. Another magnetic order may be lower still.", "tests": "Our sums gave free electrons' exact conductance within 1% in one, two and three dimensions, but they can miscount at a node or a small gap, usually upwards, unless the mesh there is very fine. Several metals' bulk conductances are within about 1% of those that a second code, our DFT code, gave by another method, and CoSi's and CuAl2's within 3%. A finer mesh moved most tested bulks' by at most about 1%. In six wires, of Cu, Ru, Mo, NiAl, CoSi and NbAs, a cutoff of 600 eV, 5 Å more vacuum or denser k-points in the self-consistent run moved r²SCAN's conductance by at most 1.3%, its excess energy by 0.2% and its work function by 0.09 eV (2%). Two other settings matter more. ", "lab_check": "The conductance hasn't been checked against measurements. The work functions missed our check, on 24 clean faces of ten elements, in films of 1.5 nm or more, against Derry, Kern and Worth's recommended values (as arXiv:1902.07811 quotes them). On average r²SCAN's were 0.28 eV (5.9%) off, PBEsol's 0.20 eV (4.2%) and RPBE's 0.41 eV (8.7%), mostly too low, where our mark was 5%. Their changes between faces were 38 to 43% off, against a mark of 35%, though about 89% had the right sign.", "doubts": ["Some of these results are doubtful; see the notes after them."], "results": {"r²SCAN": {"ballistic_conductance_along": {"[111]": {"in_quanta_of_2e2_over_h": 1.52, "per_area_of_the_cross_section_per_fOhm_m2": 0.244, "the_bulk's_per_fOhm_m2": 0.546, "over_the_bulk's": 0.446, "quanta_with_the_chemical_potential_shifted_by_eV": {"-0.2": 2.28, "-0.1": 1.49, "+0.1": 1.89, "+0.2": 1.58}, "percent_in_the_up_spin": 62, "conductivity_over_the_bulk's_if_all_states_had_one_lifetime": 0.131}}, "density_of_states_at_the_chemical_potential_per_eV_and_atom_of_the_conductor": 0.38, "the_bulk's_density_of_states": 0.291, "work_function_eV": 3.84, "excess_energy_eV_per_atom": 0.922, "excess_energy_per_nominal_surface_J_m2": 1.7, "moments_in_the_atoms'_spheres_muB": {"least": 0.0, "most": 0.03, "sum": 0.07}}, "PBEsol": {"lengths_scaled_by": 0.9967, "ballistic_conductance_along": {"[111]": {"in_quanta_of_2e2_over_h": 1.5, "per_area_of_the_cross_section_per_fOhm_m2": 0.243, "the_bulk's_per_fOhm_m2": 0.55, "over_the_bulk's": 0.441, "quanta_with_the_chemical_potential_shifted_by_eV": {"-0.2": 2.39, "-0.1": 1.53, "+0.1": 1.84, "+0.2": 1.36}, "conductivity_over_the_bulk's_if_all_states_had_one_lifetime": 0.0989}}, "density_of_states_at_the_chemical_potential_per_eV_and_atom_of_the_conductor": 0.53, "the_bulk's_density_of_states": 0.31, "work_function_eV": 3.82, "excess_energy_eV_per_atom": 0.957, "excess_energy_per_nominal_surface_J_m2": 1.77}, "RPBE": {"lengths_scaled_by": 1.0122, "ballistic_conductance_along": {"[111]": {"in_quanta_of_2e2_over_h": 1.51, "per_area_of_the_cross_section_per_fOhm_m2": 0.236, "the_bulk's_per_fOhm_m2": 0.535, "over_the_bulk's": 0.442, "quanta_with_the_chemical_potential_shifted_by_eV": {"-0.2": 2.29, "-0.1": 1.59, "+0.1": 1.88, "+0.2": 1.56}, "conductivity_over_the_bulk's_if_all_states_had_one_lifetime": 0.0997}}, "density_of_states_at_the_chemical_potential_per_eV_and_atom_of_the_conductor": 0.55, "the_bulk's_density_of_states": 0.328, "work_function_eV": 3.72, "excess_energy_eV_per_atom": 0.796, "excess_energy_per_nominal_surface_J_m2": 1.43}}, "agreement_on_the_conductance_per_area": {"[111]": {"range_across_methods_as_percent_of_their_mean": 3, "it_is": "below the bulk's in every method"}}, "inside_the_wire": {"about": "In r²SCAN. The shares of the conductance along [111] weigh each state by its projections on the atoms' spheres, which favour d orbitals.", "a_bond_joins_atoms_of_the_ideal_cut_within_A": 3.47, "percent_of_the_bulk's_bonds_lost": 37, "mean_change_in_a_bond's_length_percent": -1.4, "widest_distance_across_between_nuclei_A": 7.1, "percent_of_atoms_that_lost_a_bond": 90, "percent_of_the_conductance_on_those": 95}, "structure_in_r²SCAN": {"repeat_A": [[7.0782, 0.0, 0.0]], "currents'_directions": {"[111]": [1.0, 0.0, 0.0]}, "atoms_A": [["Al", 4.723, 3.844, 8.234], ["Al", 2.356, 5.406, 8.234], ["Sc", 0.0, 4.625, 6.784], ["Al", 0.0, 4.625, 9.778], ["Al", 2.242, 2.944, 6.521], ["Al", 4.836, 6.306, 6.521], ["Sc", 2.391, 2.76, 9.562], ["Al", -0.159, 2.186, 8.374], ["Sc", 4.687, 6.49, 9.562], ["Al", 0.159, 7.064, 8.374], ["Al", 4.591, 3.707, 5.525], ["Al", 2.487, 5.543, 5.525], ["Al", 4.687, 3.944, 10.929], ["Al", 2.391, 5.306, 10.929], ["Sc", 4.507, 1.244, 7.114], ["Al", -0.234, 1.997, 5.713], ["Al", 4.843, 1.542, 9.854], ["Sc", 2.571, 8.006, 7.114], ["Al", 0.234, 7.253, 5.713], ["Al", 2.235, 7.708, 9.854]]}, "notes_on_the_results": {"doubts": ["It has moments in r²SCAN, unlike the bulk in these runs. r²SCAN tends to overestimate a metal's moments, so they may be too large or spurious.", "Only r²SCAN's values are of a state with spin, as the other methods' final runs have none, which is part of their spread.", "In r²SCAN two starts ended in different states of the spins, and this is the lowest that we found."]}, "run_times": ["r²SCAN relaxation of a bulk crystal, in VASP (4 atoms): 21 s on 16 vCPUs (AMD EPYC).", "r²SCAN bands of a bulk crystal, in VASP (4 atoms): 249 s on 32 vCPUs (Intel Xeon).", "PBEsol relaxation of a bulk crystal, in VASP, 2 runs (4 atoms): 11 to 19 s each on 16 vCPUs (AMD EPYC).", "PBEsol bands of a bulk crystal, in VASP (4 atoms): 132 s on 32 vCPUs (AMD EPYC).", "RPBE relaxation of a bulk crystal, in VASP, 2 runs (4 atoms): 11 to 17 s each on 16 vCPUs (AMD EPYC).", "RPBE bands of a bulk crystal, in VASP (4 atoms): 50 s on 32 vCPUs (AMD EPYC).", "PBEsol relaxation of a wire, in VASP, 2 runs (20 atoms): 357 to 380 s each on 32 vCPUs (AMD EPYC).", "r²SCAN relaxation of a wire, in VASP (20 atoms): 188 s on 32 vCPUs (AMD EPYC).", "r²SCAN single point of a wire, in VASP, 8 runs (20 atoms): 177 to 2,122 s each on 32 vCPUs (AMD EPYC, Intel Xeon).", "r²SCAN bands of a wire, in VASP, 2 runs (20 atoms): 1,199 to 3,013 s each on 32 vCPUs (AMD EPYC).", "r²SCAN single point of a bulk crystal, in VASP (4 atoms): 105 s on 16 vCPUs (AMD EPYC).", "PBEsol bands of a wire, in VASP, 2 runs (20 atoms): 378 to 407 s each on 32 vCPUs (AMD EPYC, Intel Xeon).", "PBEsol single point of a bulk crystal, in VASP (4 atoms): 43 s on 16 vCPUs (AMD EPYC).", "RPBE bands of a wire, in VASP, 2 runs (20 atoms): 487 to 642 s each on 32 vCPUs (AMD EPYC, Intel Xeon).", "RPBE single point of a bulk crystal, in VASP (4 atoms): 52 s on 16 vCPUs (AMD EPYC).", "r²SCAN relaxation and then bands of a wire, in VASP (20 atoms): 5,705 s on 32 vCPUs (Intel Xeon).", "PBEsol single point of a wire, in VASP (20 atoms): 143 s on 32 vCPUs (Intel Xeon).", "RPBE single point of a wire, in VASP (20 atoms): 176 s on 32 vCPUs (Intel Xeon)."]}